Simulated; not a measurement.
{"material": "amorphous Hf₈₅Si₁₅ oxynitride with 42% N", "nominal_atomic_percent": {"Hf": 32.04, "N": 26.17, "O": 36.14, "Si": 5.65}, "how_its_cells_were_made": "The learned potential PET-MAD-S 1.6 cooled 6 melts of about 100 atoms (starting temperature 4400 to 4500 K) at 97 to 300 K/ps, with its pressure corrected to DFT's, to 45% of their starting temperature, and then to 300 K in a few ps. VASP, in r²SCAN+rVV10 without spin, then relaxed each glass's atoms and volume at 0 K. Springs kept the hot anions from pairing. So fast a quench leaves more disorder than a real glass has, and the composition may really crystallise or unmix.", "cell": "Number 3 of 6. One cell's values scatter about the glass's.", "atoms_in_the_cell": {"Hf": 31, "N": 26, "O": 35, "Si": 6}, "structure": {"method": "A learned potential's quench, last relaxed in r²SCAN+rVV10 by our DFT code.", "cubic_cell_side_angstrom": 10.761, "positions_angstrom": {"Hf": [[1.29, 4.04, 5.78], [4.0, 7.34, 3.11], [6.54, 5.28, 3.01], [7.41, 7.54, 8.11], [10.54, 5.98, 8.58], [7.76, 5.18, 10.59], [0.51, 1.1, 8.47], [4.42, 7.79, 8.06], [4.42, 4.99, 5.45], [10.38, 0.69, 0.76], [7.14, 10.46, 7.26], [1.25, 7.18, 5.04], [3.1, 1.8, 10.41], [6.12, 9.95, 2.32], [9.94, 9.33, 7.27], [6.45, 2.51, 4.78], [2.42, 9.98, 2.19], [6.95, 7.98, 4.89], [2.0, 6.42, 0.38], [4.89, 2.14, 2.08], [4.03, 1.69, 7.07], [6.59, 2.03, 10.04], [8.99, 8.79, 10.53], [9.3, 2.06, 6.26], [2.87, 4.84, 8.32], [9.7, 5.9, 3.02], [1.68, 9.24, 9.82], [4.65, 4.83, 0.18], [0.01, 3.81, 0.29], [8.09, 2.62, 1.98], [2.69, 4.36, 2.8]], "N": [[5.43, 6.48, 4.3], [1.19, 5.56, 7.14], [3.56, 5.88, 1.73], [0.92, 0.46, 2.55], [6.3, 6.18, 1.04], [5.04, 1.15, 0.28], [2.71, 5.65, 4.5], [8.16, 9.38, 8.72], [8.0, 6.37, 3.88], [8.39, 1.53, 0.27], [3.52, 6.16, 9.8], [0.78, 2.08, 10.34], [4.81, 8.5, 1.58], [6.69, 4.09, 9.19], [3.35, 3.21, 1.21], [4.88, 3.67, 3.75], [6.0, 8.67, 6.96], [6.42, 3.49, 1.1], [1.17, 9.98, 7.86], [10.52, 10.18, 9.95], [3.14, 3.48, 6.52], [3.07, 10.73, 5.87], [4.04, 0.33, 2.98], [7.66, 9.05, 3.31], [9.45, 0.58, 7.55], [5.93, 7.48, 9.5]], "O": [[9.51, 9.8, 1.64], [8.63, 6.84, 9.76], [0.62, 9.06, 5.66], [0.09, 5.44, 4.6], [10.07, 1.72, 4.47], [0.92, 5.09, 1.73], [5.9, 1.16, 8.17], [1.49, 2.96, 3.84], [2.4, 8.4, 3.67], [2.72, 8.04, 6.47], [8.42, 3.64, 7.06], [5.23, 9.31, 4.28], [7.57, 1.17, 5.75], [10.37, 7.83, 3.59], [2.66, 1.33, 8.45], [3.46, 9.16, 8.99], [7.07, 9.03, 0.62], [1.87, 8.32, 0.98], [9.62, 7.3, 7.43], [10.28, 2.57, 2.07], [6.72, 1.31, 2.93], [5.12, 1.07, 5.36], [7.04, 5.85, 7.0], [1.27, 4.87, 9.84], [7.77, 3.65, 3.8], [8.94, 4.59, 1.45], [9.55, 4.47, 9.62], [5.89, 3.57, 6.48], [0.42, 2.63, 6.98], [4.22, 5.9, 7.24], [0.65, 7.41, 9.7], [8.34, 9.14, 5.99], [9.22, 7.37, 1.5], [2.44, 10.71, 0.29], [3.97, 3.43, 9.38]], "Si": [[4.24, 10.64, 4.63], [9.17, 8.58, 2.67], [2.03, 9.54, 6.47], [7.01, 4.31, 7.51], [5.91, 7.79, 0.42], [0.41, 1.84, 3.32]]}}, "density": {"method": "The volume that VASP's r²SCAN+rVV10 gave after the learned potential's quench.", "known_error": "It was 4% from the measured density (root mean square) in 45 oxide glasses and dense films.", "g_per_cm3": 8.83}, "thermal_conductivity": {"method": "Calculated by the harmonic theory of Allen and Feldman, in r²SCAN+rVV10 without spin, by our plane-wave PAW DFT code. That relaxed the cell's atoms again at its volume, to 0.003 eV/Å, and found its force constants by perturbation theory, at 500 eV and Γ. They were interpolated to 4×4×4 wavevectors, with the long-ranged forces of the Born charges. A mode's diffusivity sums its couplings to the others by the heat flux, and we gave that sum's delta function a Gaussian's standard deviation of 1.2 meV, which is four spacings of the lower half of the modes. The modes have Bose–Einstein statistics, and the structure is frozen at every temperature. Anharmonicity, the long free paths of sound waves, any electrons' heat and a film's interfaces are left out.", "known_error": "It usually reads low, and it failed its check on films. For about 55 bulk oxide glasses at room temperature, it gave a median 0.8 of the measured value, and 0.65 to 1.1 for eight in ten. About a quarter of those were measured as diffusivities, which we multiplied by our own heat capacities. For 19 oxide and nitride films the median was 0.8 too, but that range was 0.5 to 1.6, and it predicted the changes between one laboratory's films no better than assuming none. In–Zn and In–Ga–Zn oxides read 0.45 to 0.75, and no oxide of Hf or Zr could be checked. Other temperatures are nearly unchecked, and the cold values can be much lower still, as Si₃N₄'s was at 100 K.", "at_300_k_w_per_m_k": 0.74, "along_x_y_and_z_at_300_k_w_per_m_k": [0.71, 0.722, 0.788], "by_temperature_w_per_m_k": {"100 K": 0.373, "150 K": 0.501, "200 K": 0.603, "250 K": 0.682, "300 K": 0.74, "400 K": 0.815, "500 K": 0.858, "600 K": 0.884}}, "dielectric_response": {"method": "Perturbation theory in r²SCAN+rVV10 by our DFT code, on a shifted 2×2×2 mesh, with the ions' part from the harmonic modes at Γ. One soft mode can dominate that part in a cell.", "known_error": "These weren't themselves checked against measurements. In 356 oxide cells both constants were a median 2% above those of a method in VASP, whose static constant erred by about 25% against measured oxides. That one was 1.6 to 1.8 times too high for five of nine films with much La or Zr, and only 0.4 to 0.6 of the four highest measured constants, those of Nb₂O₅, SrTa₂O₆, LaLuO₃ and a bismuth borate.", "electronic_dielectric_constant": 5.26, "static_dielectric_constant": 22.7, "mean_born_charges_e": {"Hf": 4.81, "N": -3.08, "O": -2.6, "Si": 3.65}}, "notes_on_the_results": {"remarks": ["2 of the 6 melts showed Bragg peaks at first, and ended amorphous only when cooled again, faster."]}, "run_times": ["r²SCAN+rVV10 relaxation, perturbation theory with a field and Allen–Feldman sums in our DFT code (98 atoms): 892 s on 16 vCPUs (AMD EPYC)."]}